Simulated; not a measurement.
{"formula": "PbN2Cl2", "space_group": "C2/m", "property": "refractive index and optical absorption", "method": {"name": "r²SCAN with spin–orbit coupling, by independent particles, with the shift that would give HSE06's gap without the coupling, and without excitons, local fields or phonons", "program": "dft", "known_error": "In our tests it missed 15 measured gaps of compounds of Tl, Pb or Bi by 0.4 eV on average, mostly too low, and eight refractive indices were 4% too high."}, "notes": ["Each transition is smeared by 0.1 eV, which limits how well an onset is placed.", "Local fields would lower the index and the absorption most for light polarised perpendicular to its layers. In our tests on four layered semiconductors, that index less the one within the layers was 0.2 to 0.6 too high, so a large birefringence may be half the real one, and a small one many times too small or of the wrong sign.", "In our tests on five halides of Tl or Pb, HSE06's gap with the coupling was 0.4 to 1.0 eV narrower than the measured one.", "The remaining notes are on the crystal's structure and ground state.", "Without spin–orbit coupling, the gap in r²SCAN+rVV10 of a halide of Tl or Pb is typically about 10% too narrow.", "With spin–orbit coupling a gap in r²SCAN+rVV10 is usually too narrow, so it needn't be nearer the real one than the gap without."], "structure": {"cell": {"a": 7.495, "b": 4.347, "c": 8.725, "beta": 99.26}, "sites": [["Pb", "2a", 0, 0, 0], ["N", "4i", 0.0468, 0, 0.458], ["Cl", "4i", 0.3658, 0, 0.1715]], "relaxed_in": "r²SCAN+rVV10", "starting_structure": "a calculated one from the Alexandria database"}, "values": {"refractive_index_at_long_wavelengths": 1.83, "electronic_permittivity": 3.34, "refractive_index_at_589_nm": 1.89, "refractive_index_at_589_nm_by_polarisation": {"at 21° from c": 1.81, "along b": 1.91, "at 12° from a": 1.94}, "birefringence_at_long_wavelengths": 0.119, "birefringence_at_589_nm": 0.132, "abbe_number": 19, "onset_of_direct_absorption_at_1_per_μm_eV": 4.15, "onset_above_band_gap_eV": 0.66, "onset_of_direct_absorption_at_10_per_μm_eV": 4.36, "direct_absorption_at_589_nm_per_μm": 0, "efficiency_of_an_ideal_solar_cell_0.5_μm_thick_by_direct_absorption_percent": 0.0}, "ground_state": {"method": "r²SCAN+rVV10", "program": "dft", "energy_above_hull_meV_per_atom": 66, "magnetic_order": "none"}, "notes_on_the_results": {"notes": ["Every transition is moved up by 0.63 eV, which without the coupling would make the least direct gap 4.65 eV, as in HSE06. The coupling narrows r²SCAN's least direct gap by 0.50 eV, to 3.52 eV, which the shift makes 4.15 eV. It narrows r²SCAN's band gap by 0.50 eV, and the same change turns the 3.99 eV in HSE06 into 3.49 eV.", "All polarisations reach 1 per μm together, at 4.15 eV.", "Up to 11 eV, the mean ε₂, smoothed by 0.1 eV, has peaks of 3.1 at 4.9 eV, 6.3 at 6.0 eV, 5.3 at 7.1 eV and 1.6 at 9.4 eV.", "Without the coupling, by the same functional and shift, absorption would reach 1 per μm at 4.69 eV, which is 0.70 eV above its band gap of 3.99 eV; the spread between polarisations would be 0.34 eV; the index at 589 nm would be 1.84; the Abbe number would be 24.2; a film's efficiency would be 0.0%."]}, "run_times": {"this_property": ["r²SCAN single point, 2 runs (5 atoms): 6 s (72 k-points) and 12 s (288 k-points) on 4 vCPUs (Intel Xeon).", "r²SCAN single point with band energies, 3 runs (5 atoms, 72 k-points): from 5 s (bands at 8 k-points) to 13 s (bands at 133 k-points) on 4 vCPUs (Intel Xeon), summing to 27 s.", "HSE06 single point with band energies (5 atoms, 42 k-points, bands at 6 k-points): 7 s on 16 vCPUs (Intel Xeon).", "r²SCAN+SOC single point with band energies (5 atoms, 72 k-points, with a search for the band edges over many further k-points): 8 s on 16 vCPUs (Intel Xeon).", "r²SCAN+SOC single point with independent-particle optics (5 atoms, 100 k-points, 6,400-point k-mesh for the optics, 90 bands): 5.5 min on 16 vCPUs (Intel Xeon).", "r²SCAN single point with independent-particle optics (5 atoms, 100 k-points, 6,400-point k-mesh for the optics, 45 bands): 31 s on 16 vCPUs (Intel Xeon).", "r²SCAN single point with independent-particle optics (5 atoms, 128 k-points, 32-point k-mesh for the optics, 45 bands, k·p interpolation between the k-points): 46 s on 4 vCPUs (Intel Xeon).", "Together these used 1.8 vCPU-hours."]}}